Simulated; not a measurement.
{"formula": "SrNiIrSi2", "space_group": "I-4m2", "property": "Bader charges", "method": {"name": "r²SCAN, with Bader's analysis of the density", "program": "our DFT code", "known_error": "In our tests on over 100 crystals, our DFT code's and VASP's mean charges of an element differed by 0.01 e in the median, and by about 0.3 e at most, in perchlorates, where our DFT code's match a calculation with all the electrons."}, "notes": ["A Bader charge is not an oxidation state: in a salt it's usually smaller, and in an alloy it also counts how the atoms share the space.", "Our own script averages the atoms' charges, and gives any maximum of the density on a bond between two like atoms of a non-metal or metalloid to those atoms.", "Electrons between the atoms, as in an electride, count as an atom's unless the density has a maximum there.", "The values leave out spin–orbit coupling."], "caution": "The crystal's structure or ground state is in some doubt; see the notes after the results.", "structure": {"cell": {"a": 4.053, "c": 10.56}, "sites": [["Sr", "2a", 0, 0, 0], ["Ni", "2c", 0, 0.5, 0.25], ["Ir", "2d", 0, 0.5, 0.75], ["Si", "4e", 0, 0, 0.3646]], "relaxed_in": "r²SCAN", "starting_structure": "a calculated one from the Alexandria database"}, "values": {"mean_charges_e": {"Sr": 1.37, "Ni": -0.25, "Ir": -1.91, "Si": 0.39}, "mean_basin_volumes_Å3": {"Sr": 16.9, "Ni": 14.0, "Ir": 24.4, "Si": 15.7}}, "ground_state": {"method": "r²SCAN", "program": "our DFT code", "energy_above_hull_meV_per_atom": 42, "magnetic_order": "antiferromagnetic", "kind_of_order_is_decided_in_this_method": false}, "notes_on_the_results": {"notes": ["The remaining notes are on the crystal's structure and ground state.", "The magnetic order is undecided, since the lowest states are too close to rank with confidence. DFT often gives a metal weak moments that the real one lacks, so this one's may not be real."]}, "run_times": {"this_property": ["Our DFT code, r²SCAN single point with Bader charges (10 atoms, 486 k-points, spin-polarised): 90 s on 4 vCPUs (AMD EPYC)."]}}